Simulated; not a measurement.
{"formula": "Tl2FePd3S6", "space_group": "P-3m1", "property": "relaxed structure and formation energy", "method": {"name": "r²SCAN", "program": "our DFT code", "known_error": "On compounds other than oxides and halides in our tests, it missed measured formation enthalpies by 0.06 eV per atom and volumes by 1.6% on average. Its competing phases and elements may have used any of our builds. Put on one zero, their energies agreed within 0.13 meV per atom in nine of ten, but about one magnetic run in fifty ended in another state."}, "notes": ["A learned potential took the relaxation's first steps, and DFT finished it. No distortion of lower symmetry was looked for, except any that an order of spins or orbitals brings, so the crystal may be unstable against one.", "The values with spin–orbit coupling rest on a further run, with no atom moved and the spins started along c. All the others leave it out. In our tests on six compounds, our DFT code and VASP differed by 0.01 eV per atom on average in the coupling's effect on the formation energy.", "The hull is built from a list of measured and predicted phases of these elements, in the same method. Most of those were relaxed by a learned potential and then loosely by DFT, which in a few left the potential's cell as it was.", "In our tests the cohesive energies of 22 transition metals missed by 0.4 eV per atom on average, and a compound carries its elements' errors in proportion.", "Without spin–orbit coupling, which lowers free atoms of Tl, Pb, Bi and Po, the cohesive energy is too high.", "Our list of phases has no other structure of this formula, so none was compared.", "Its gap is called direct or indirect in the zone of the magnetic cell, which is twice as large as the crystal's primitive cell and folds its bands.", "r²SCAN's large moments can open a gap in a chalcogenide or pnictide of Fe, Co or Ni that is really a metal, as FeSe is, though a real gap may also be over twice as wide.", "r²SCAN can choose the wrong magnetic order, or give one to a crystal that really has none."], "caution": "Some of these results are doubtful; see the notes after them.", "values": {"formation_energy_eV_per_atom": -0.467, "energy_above_hull_meV_per_atom": 32, "cohesive_energy_eV_per_atom": 3.71, "band_gap_eV": 0.66, "gap_is_direct": false, "least_direct_gap_eV": 0.71, "density_g_per_cm3": 6.37, "volume_Å3_per_atom": 21.2, "magnetic_order": "antiferromagnetic", "kind_of_order_is_decided_in_this_method": true, "net_moment_μB_per_formula_unit": 0.0, "formation_energy_with_spin_orbit_eV_per_atom": -0.444, "band_gap_with_spin_orbit_eV": 0.62, "dimensions_of_bonding": 3, "is_polar": false, "nearest_neighbours_Å": {"Fe–S": 2.32, "Pd–S": 2.36, "Tl–Pd": 3.11}, "neighbours": {"Tl": "3 Pd at 3.11 Å and 3 S at 3.25 Å [6 more S at 3.64 Å]", "Fe": "6 S at 2.32 Å [FeS₆ octahedron, angles 86 to 94°]", "Pd": "4 S at 2.36 Å and 2 Tl at 3.11 Å [PdS₄ square, angles 84 to 96°]", "S": "1 Fe at 2.32 Å, 2 Pd at 2.36 Å and 1 Tl at 3.25 Å"}, "shortest_distances_of_other_pairs_Å": {"Fe–Pd": 3.45, "Pd–Pd": 3.45}, "lowest_mixture_of_other_formulas": [{"formula": "TlPd2S3", "space_group": "P-3m1", "share_of_atoms": 0.5, "formation_energy_eV_per_atom": -0.455, "structure_is_by_analogy": true}, {"formula": "TlFeS2", "space_group": "C2/m", "share_of_atoms": 0.333, "formation_energy_eV_per_atom": -0.58, "structure_is_from": "the Materials Project"}, {"formula": "PdS", "space_group": "P4_2/m", "share_of_atoms": 0.167, "formation_energy_eV_per_atom": -0.467, "structure_is_from": "the Materials Project"}], "energy_above_that_mixture_meV_per_atom": 32}, "structure": {"cell": {"a": 6.896, "c": 6.176}, "sites": [["Tl", "2d", "1/3", "2/3", 0.3868], ["Fe", "1a", 0, 0, 0], ["Pd", "3e", 0.5, 0, 0], ["S", "6i", 0.1643, 0.8357, 0.7999]], "relaxed_in": "r²SCAN", "before_relaxation": {"source": "a calculated one, made by putting other elements into a structure from the Materials Project or the Crystallography Open Database and relaxing it with the learned potential PET-OMat", "space_group": "P-3m1", "cell": {"a": 6.882, "c": 6.375}, "sites": [["Tl", "2d", "1/3", "2/3", 0.3946], ["Fe", "1a", 0, 0, 0], ["Pd", "3e", 0.5, 0, 0], ["S", "6i", 0.1633, 0.8367, 0.8051]]}}, "notes_on_the_results": {"notes": ["Through its 3 S, Tl shares edges with 3 Pd, and corners with 3 Fe. Through its 6 S, Fe shares edges with 6 Pd, and corners with 6 Tl. Through its 4 S, Pd shares edges with 2 Tl and 2 Fe, and corners with 4 Pd (Pd–S–Pd 94°).", "The formation energy is relative to hcp Tl, ferromagnetic bcc Fe, fcc Pd (ferromagnetic in r²SCAN, unlike the real metal; the moments lower that metal by about 10 meV per Pd atom) and orthorhombic S₈.", "In its magnetic order, a distortion strains the crystal by up to 0.6%, which is averaged out in the structure that is given."]}, "run_times": {"relaxation_and_ground_state": ["Our DFT code, r²SCAN single point, 4 runs (12 atoms, spin-polarised): from 18 s (48 k-points) to 70 s (5×5×5 k-mesh, light settings) on 4 vCPUs, summing to 2.5 min.", "Our DFT code, r²SCAN single point (24 atoms, 144 k-points, spin-polarised, light settings): 59 s on 16 vCPUs (AMD EPYC).", "Our DFT code, r²SCAN relaxation, 2 runs (12 atoms, spin-polarised): 5.6 min (180 k-points, 11 steps) and 6.9 min (392 k-points, 2 steps) on 4 vCPUs (Intel Xeon).", "Our DFT code, r²SCAN single point, 12 runs: from 8 s (12 atoms, 180 k-points, light settings) to 2.8 min (24 atoms, 144 k-points, spin-polarised, light settings) on 4 vCPUs, summing to 13 min.", "Our DFT code, r²SCAN single point, with its SCF unconverged (24 atoms, 144 k-points, spin-polarised, light settings): 4.5 min on 4 vCPUs (Intel Xeon 6975P-C).", "Our DFT code, r²SCAN relaxation, 5 runs (spin-polarised): from 5 s (24 atoms, 45 k-points, 5 steps) to 6 s (24 atoms, 75 k-points, 10 steps) on one H100 GPU, summing to 27 s.", "Our DFT code, r²SCAN relaxation (12 atoms, 150 k-points, spin-polarised, 12 steps): 4.5 min on 4 vCPUs (AMD EPYC 7R43).", "Our DFT code, r²SCAN relaxation, 3 runs (spin-polarised): from 19 s (12 atoms, 189 k-points, 6 steps) to 34 s (24 atoms, 96 k-points, 2 steps) on 16 vCPUs (AMD EPYC), summing to 72 s.", "Our DFT code, r²SCAN single point with band energies (24 atoms, 96 k-points, bands at 78 k-points, spin-polarised): 67 s on 16 vCPUs (AMD EPYC).", "Our DFT code, r²SCAN single point with band energies, 3 runs (24 atoms, spin-polarised): from 44 s (24 k-points, bands at 12 k-points) to 4.7 min (96 k-points, bands at 20 k-points) on 4 vCPUs, summing to 9.6 min.", "Our DFT code, r²SCAN+SOC single point with band energies (24 atoms, 24 k-points, bands at 12 k-points): 5 s on one H100 GPU.", "Together these used 4.0 vCPU-hours and 32 s of an H100."]}}